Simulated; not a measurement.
{"material": "PdCu₃ on c-BN(001)", "family": "contacts to nitride semiconductors", "design": {"semiconductor": "c-BN", "face": "(001)", "contact": "PdCu3"}, "name": "PdCu₃ on c-BN(001)", "semiconductor": "c-BN", "semiconductor_face": "(001)", "contact": "PdCu3", "contact_structure": "relaxed from COD 5910109", "contact_space_group": "Pm-3m", "spin": "none, so any magnetic order is left out", "terminating_element": null, "segregated_element": null, "method": "Periodic cells of alternating semiconductor and contact, each with two interfaces and its own orientation of the contact, which takes the strain. The learned potential PET-MAD chose each cell's endings and arrangement. Our DFT code then relaxed all but the semiconductor's middle in r²SCAN (PAW, 480 eV). A barrier joins r²SCAN's Fermi level to the bulk's HSE06 band edges through the electrostatic potential in that middle, with spin–orbit coupling in the valence edge. It and the interface energy are means of the cell's two interfaces. The interface energy is against the bulk semiconductor and the strained contact, whose strain energy is the learned potential's, at the chemical potentials given, which are in the middle of any range that is left free, and against the pure element for any added atoms. That with no reservoir has each cell at the potentials that favour it least, of those that the two crystals allow. A relaxation has settled once its forces are under 0.12 eV/Å and the next step promises under 0.03 eV, or once they are under 0.35 eV/Å and two steps have gained under 0.03 eV.", "check_against_measurements": {"summary": "This method failed its comparison with measurements on such contacts. Against published electron barriers of 13 contacts on GaN and AlN, it was 1.16 eV off (root mean square), though studies of n-type and p-type layers differ by more than that among themselves. Within one study, the difference between two contacts was 1.00 eV off, which is worse than the 0.42 eV of predicting none. AlGaN₂, BN, most compounds and interface energies are unchecked. That comparison came before the search was made to favour stoichiometric faces, and a rerun of most of its cases was still worse than predicting none. The calculated gaps of GaN and AlN are 3.15 and 5.61 eV, against a measured 3.43 (Liu et al., MRS Proceedings) and 6.02 (Physical Review B 82, 075208, 2010). So these values are this method's, and aren't known to be a real contact's.", "properties": {}}, "notes": ["every interface is clean and at 0 K; the search lets the outer 3 to 4 Å of each crystal mix, which for a reactive metal can take up most or all of the contact, as that may be only 11 Å thick", "the search is short and can miss the lowest arrangement, and the barriers have no image lowering or band bending", "the k-mesh is shifted to leave out the zone's centre, so states at a band's very edge aren't sampled; a negative barrier means that the Fermi level lies in the band, and its size is rough", "VASP supplied the band edges' small steps from the k-mesh to the true extrema, and the spin–orbit shift", "in choosing the cells, any more or less N than a stoichiometric face has was priced at whichever end of the semiconductor's range of chemical potentials favours it least"], "electron_barrier_eV": 3.82, "hole_barrier_eV": 1.96, "hse06_band_gap_eV": 5.78, "interface_energy_J_per_m2": 4.9, "interface_energy_with_no_reservoir_J_per_m2": 4.94, "values_are": "means over the cells", "cells_without_a_result": 0, "barrier_standard_error_eV": 0.19, "barrier_standard_error_is": "from the 0.27 eV by which such a contact's cells usually scatter", "chemical_potentials_against_the_elements_eV": {"B": -1.32, "N": -1.32, "Pd": -0.2, "Cu": -0.07}, "cells": [{"contact_face": "(100)", "contact_strains_percent": [-1.6, -1.6], "area_angstrom2": 26.1, "formula": "B42Cu22N42Pd8", "electron_barrier_eV": 3.8, "hole_barrier_eV": 1.98, "interface_energy_J_per_m2": 4.76, "rough_electron_barriers_at_the_semiconductors_upper_and_lower_faces_from_the_field_in_its_middle_eV": [3.98, 3.62], "k_mesh": [6, 6, 1], "largest_force_eV_per_angstrom": 0.242, "relaxation_settled": true, "thickest_mixed_layer_angstrom": 0.0, "contact_atoms": 30, "contact_atoms_over_3.6_angstrom_from_the_semiconductors": 20, "structure_from_the_learned_potential": {"lattice_angstrom": [[5.11, 0.0, 0.0], [0.0, 5.11, 0.0], [-2.378, -2.554, 33.824]], "species": ["Cu", "Cu", "Cu", "Cu", "Cu", "Cu", "Pd", "Pd", "N", "N", "B", "B", "B", "B", "N", "N", "N", "N", "B", "B", "B", "B", "N", "N", "N", "N", "B", "B", "B", "B", "N", "N", "N", "N", "B", "B", "B", "B", "N", "N", "N", "N", "B", "B", "B", "B", "N", "N", "N", "N", "B", "B", "B", "B", "N", "N", "N", "N", "B", "B", "B", "B", "N", "N", "N", "N", "B", "B", "B", "B", "N", "N", "N", "N", "B", "B", "B", "B", "N", "N", "N", "N", "B", "B", "B", "B", "N", "N", "N", "N", "B", "B", "Cu", "Cu", "Pd", "Pd", "Cu", "Cu", "Cu", "Cu", "Cu", "Cu", "Cu", "Cu", "Pd", "Pd", "Cu", "Cu", "Cu", "Cu", "Cu", "Cu", "Pd", "Pd"], "cartesian_positions_angstrom": [[3.824, 1.278, -13.313], [1.272, 1.276, -13.314], [1.272, 3.828, -13.057], [3.826, 3.832, -13.056], [2.547, 0.437, -11.493], [5.105, 2.107, -11.492], [2.558, 3.242, -10.699], [5.113, 4.411, -10.697], [2.554, 1.34, -9.838], [0.001, 1.205, -9.837], [1.278, 1.278, -9.042], [3.832, 1.274, -9.043], [1.281, 3.829, -8.997], [3.834, 3.833, -8.997], [1.26, 2.579, -8.118], [3.814, 5.084, -8.116], [1.294, 5.083, -8.119], [3.848, 2.579, -8.119], [5.11, 5.096, -7.209], [2.554, 2.569, -7.212], [2.556, 5.095, -7.201], [5.111, 2.567, -7.204], [5.11, 1.275, -6.326], [2.554, 1.28, -6.329], [0.0, 3.833, -6.303], [2.556, 3.828, -6.302], [3.832, 1.277, -5.418], [1.28, 1.28, -5.418], [3.834, 3.828, -5.405], [1.278, 3.832, -5.405], [3.835, 2.55, -4.511], [1.277, 2.553, -4.511], [3.832, -0.001, -4.513], [1.279, 5.113, -4.514], [2.558, 2.551, -3.608], [2.556, 0.004, -3.606], [5.111, 2.553, -3.607], [5.112, 0.002, -3.608], [2.555, 3.832, -2.71], [2.555, 1.278, -2.71], [5.11, 3.832, -2.71], [5.11, 1.278, -2.71], [3.832, 1.278, -1.807], [3.832, 3.832, -1.807], [1.278, 1.278, -1.807], [1.278, 3.832, -1.807], [3.832, 2.555, -0.903], [3.832, 5.11, -0.903], [1.278, 2.555, -0.903], [1.278, 5.11, -0.903], [0.0, 0.0, 0.0], [0.0, 2.555, 0.0], [2.555, 0.0, 0.0], [2.555, 2.555, 0.0], [0.0, 1.278, 0.903], [0.0, 3.832, 0.903], [2.555, 1.278, 0.903], [2.555, 3.832, 0.903], [1.278, 3.832, 1.807], [1.278, 1.278, 1.807], [3.832, 3.832, 1.807], [3.832, 1.278, 1.807], [1.278, 5.11, 2.71], [1.278, 2.555, 2.71], [3.832, 5.11, 2.71], [3.832, 2.555, 2.71], [2.56, 2.554, 3.602], [2.561, -0.003, 3.604], [-0.003, 2.551, 3.614], [-0.004, -0.0, 3.612], [2.555, 3.829, 4.504], [-0.006, 3.831, 4.515], [2.56, 1.277, 4.505], [-0.006, 1.274, 4.516], [1.282, 1.277, 5.4], [1.282, 3.83, 5.4], [3.823, 3.825, 5.418], [3.828, 1.279, 5.419], [1.285, -0.002, 6.288], [1.282, 2.554, 6.285], [3.824, 5.108, 6.318], [3.819, 2.55, 6.328], [-0.011, 5.105, 7.19], [0.007, 2.55, 7.199], [2.57, 5.109, 7.237], [2.54, 2.557, 7.251], [0.061, 1.281, 8.06], [0.063, 3.82, 8.059], [2.492, 3.833, 8.146], [2.493, 1.28, 8.145], [1.242, 4.03, 8.864], [1.243, 1.074, 8.863], [3.903, 3.815, 9.522], [3.904, 1.293, 9.522], [0.783, 5.105, 10.668], [2.563, 2.555, 11.254], [0.047, 2.549, 11.308], [3.132, 5.109, 11.423], [1.432, 3.864, 13.104], [4.053, 1.304, 13.165], [1.432, 1.241, 13.106], [4.053, 3.801, 13.162], [2.739, 5.109, 14.989], [0.175, 2.552, 15.028], [0.187, 5.102, 15.016], [2.715, 2.559, 15.001], [1.454, 3.83, 16.892], [4.0, 1.276, 16.862], [1.454, 1.275, 16.867], [3.999, 3.83, 16.888], [2.727, 5.084, 18.739], [0.172, 2.578, 18.736], [0.172, 5.176, 18.752], [2.727, 2.485, 18.761]]}, "structure_relaxed_in_r2scan": {"lattice_angstrom": [[5.11, 0.0, 0.0], [0.0, 5.11, 0.0], [-2.377, -2.578, 33.87]], "species": ["Cu", "Cu", "Cu", "Cu", "Cu", "Cu", "Pd", "Pd", "N", "N", "B", "B", "B", "B", "N", "N", "N", "N", "B", "B", "B", "B", "N", "N", "N", "N", "B", "B", "B", "B", "N", "N", "N", "N", "B", "B", "B", "B", "N", "N", "N", "N", "B", "B", "B", "B", "N", "N", "N", "N", "B", "B", "B", "B", "N", "N", "N", "N", "B", "B", "B", "B", "N", "N", "N", "N", "B", "B", "B", "B", "N", "N", "N", "N", "B", "B", "B", "B", "N", "N", "N", "N", "B", "B", "B", "B", "N", "N", "N", "N", "B", "B", "Cu", "Cu", "Pd", "Pd", "Cu", "Cu", "Cu", "Cu", "Cu", "Cu", "Cu", "Cu", "Pd", "Pd", "Cu", "Cu", "Cu", "Cu", "Cu", "Cu", "Pd", "Pd"], "cartesian_positions_angstrom": [[3.835, 1.295, -13.374], [1.281, 1.292, -13.368], [1.278, 3.842, -13.076], [3.836, 3.843, -13.086], [2.564, 0.471, -11.54], [5.11, 2.092, -11.533], [2.557, 3.273, -10.698], [5.113, 4.396, -10.693], [2.56, 1.356, -9.868], [0.006, 1.201, -9.866], [1.283, 1.278, -9.057], [3.838, 1.278, -9.058], [1.283, 3.833, -9.005], [3.831, 3.831, -9.005], [1.263, 2.574, -8.121], [3.816, 5.091, -8.123], [1.298, 5.093, -8.123], [3.851, 2.572, -8.123], [5.113, 5.101, -7.226], [2.559, 2.564, -7.226], [2.556, 5.101, -7.213], [5.11, 2.564, -7.217], [5.115, 1.277, -6.328], [2.555, 1.281, -6.327], [0.005, 3.834, -6.312], [2.555, 3.829, -6.308], [3.834, 1.275, -5.424], [1.28, 1.279, -5.418], [3.836, 3.83, -5.417], [1.278, 3.831, -5.411], [3.835, 2.552, -4.517], [1.279, 2.556, -4.51], [3.833, -0.003, -4.519], [1.281, 5.11, -4.514], [2.559, 2.555, -3.61], [2.559, -0.0, -3.612], [5.11, 2.554, -3.61], [5.11, 0.001, -3.613], [2.555, 3.832, -2.71], [2.555, 1.278, -2.71], [5.11, 3.832, -2.71], [5.11, 1.278, -2.71], [3.832, 1.278, -1.807], [3.832, 3.832, -1.807], [1.278, 1.278, -1.807], [1.278, 3.832, -1.807], [3.832, 2.555, -0.903], [3.832, 5.11, -0.903], [1.278, 2.555, -0.903], [1.278, 5.11, -0.903], [0.0, 0.0, 0.0], [0.0, 2.555, 0.0], [2.555, 0.0, 0.0], [2.555, 2.555, 0.0], [0.0, 1.278, 0.903], [0.0, 3.832, 0.903], [2.555, 1.278, 0.903], [2.555, 3.832, 0.903], [1.278, 3.832, 1.807], [1.278, 1.278, 1.807], [3.832, 3.832, 1.807], [3.832, 1.278, 1.807], [1.278, 5.11, 2.71], [1.278, 2.555, 2.71], [3.832, 5.11, 2.71], [3.832, 2.555, 2.71], [2.556, 2.552, 3.612], [2.557, -0.003, 3.616], [-0.001, 2.552, 3.616], [-0.002, -0.004, 3.615], [2.555, 3.828, 4.509], [-0.007, 3.83, 4.516], [2.558, 1.276, 4.508], [-0.006, 1.273, 4.517], [1.284, 1.277, 5.408], [1.282, 3.829, 5.408], [3.821, 3.823, 5.423], [3.822, 1.279, 5.423], [1.282, -0.002, 6.298], [1.283, 2.554, 6.295], [3.82, 5.106, 6.328], [3.817, 2.551, 6.338], [-0.014, 5.107, 7.198], [0.013, 2.55, 7.208], [2.566, 5.106, 7.244], [2.527, 2.552, 7.26], [0.066, 1.282, 8.074], [0.067, 3.82, 8.073], [2.484, 3.827, 8.159], [2.488, 1.277, 8.157], [1.236, 4.072, 8.87], [1.239, 1.034, 8.868], [3.902, 3.821, 9.526], [3.901, 1.281, 9.525], [0.764, 5.108, 10.714], [2.572, 2.55, 11.261], [0.058, 2.549, 11.323], [3.142, 5.108, 11.446], [1.451, 3.865, 13.111], [4.073, 1.303, 13.171], [1.451, 1.24, 13.117], [4.074, 3.798, 13.164], [2.756, 5.106, 14.996], [0.188, 2.55, 15.037], [0.201, 5.1, 15.012], [2.725, 2.557, 15.006], [1.464, 3.83, 16.906], [4.013, 1.273, 16.869], [1.465, 1.268, 16.876], [4.013, 3.828, 16.902], [2.737, 5.076, 18.754], [0.181, 2.578, 18.752], [0.178, 5.179, 18.766], [2.737, 2.474, 18.768]]}}, {"contact_face": "(110)", "contact_strains_percent": [4.3, -1.6], "area_angstrom2": 39.2, "formula": "B54Cu29N54Pd11", "electron_barrier_eV": 3.85, "hole_barrier_eV": 1.93, "interface_energy_J_per_m2": 5.03, "rough_electron_barriers_at_the_semiconductors_upper_and_lower_faces_from_the_field_in_its_middle_eV": [3.97, 3.73], "k_mesh": [6, 4, 1], "largest_force_eV_per_angstrom": 0.272, "relaxation_settled": true, "thickest_mixed_layer_angstrom": 0.0, "contact_atoms": 40, "contact_atoms_over_3.6_angstrom_from_the_semiconductors": 24, "structure_from_the_learned_potential": {"lattice_angstrom": [[5.11, 0.0, 0.0], [0.0, 7.665, 0.0], [-1.204, 1.017, 29.714]], "species": ["Cu", "Cu", "Cu", "Cu", "Cu", "Pd", "Pd", "Cu", "Cu", "Cu", "Cu", "B", "B", "B", "N", "N", "N", "N", "N", "N", "B", "B", "B", "B", "B", "B", "N", "N", "N", "N", "N", "N", "B", "B", "B", "B", "B", "B", "N", "N", "N", "N", "N", "N", "B", "B", "B", "B", "B", "B", "N", "N", "N", "N", "N", "N", "B", "B", "B", "B", "B", "B", "N", "N", "N", "N", "N", "N", "B", "B", "B", "B", "B", "B", "N", "N", "N", "N", "N", "N", "B", "B", "B", "B", "B", "B", "N", "N", "N", "N", "N", "N", "B", "B", "B", "B", "B", "B", "N", "N", "N", "N", "N", "N", "B", "B", "B", "B", "B", "B", "N", "N", "N", "N", "N", "N", "B", "B", "B", "Pd", "Cu", "Cu", "Pd", "Pd", "Cu", "Cu", "Cu", "Cu", "Pd", "Pd", "Cu", "Cu", "Cu", "Cu", "Cu", "Cu", "Cu", "Cu", "Pd", "Pd", "Cu", "Cu", "Cu", "Cu", "Cu", "Cu", "Pd", "Pd"], "cartesian_positions_angstrom": [[2.8, 0.331, -10.328], [0.224, 4.075, -10.313], [0.198, 0.381, -10.299], [2.734, 4.151, -10.26], [1.543, 6.193, -9.315], [4.224, 5.937, -9.088], [3.881, 2.262, -8.877], [1.344, 2.263, -8.87], [0.079, 0.125, -7.762], [2.64, 0.033, -7.741], [2.538, 4.961, -7.661], [5.104, 2.543, -7.162], [4.992, 5.172, -7.158], [2.581, 2.512, -7.114], [5.106, 3.861, -6.404], [0.0, 6.336, -6.324], [2.55, 6.383, -6.303], [0.02, 1.392, -6.268], [2.564, 1.316, -6.267], [2.542, 3.722, -6.258], [1.289, 6.394, -5.458], [3.816, 6.402, -5.456], [3.85, 1.27, -5.411], [1.282, 1.273, -5.407], [1.285, 3.831, -5.397], [3.809, 3.827, -5.395], [3.828, 5.106, -4.521], [1.276, 5.104, -4.518], [3.841, 0.001, -4.518], [1.272, 7.666, -4.517], [3.843, 2.558, -4.491], [1.267, 2.559, -4.485], [2.556, -0.002, -3.625], [2.555, 2.561, -3.594], [2.554, 5.11, -3.617], [5.112, -0.004, -3.619], [5.11, 2.555, -3.589], [5.108, 5.11, -3.617], [2.555, 1.278, -2.71], [2.555, 3.832, -2.71], [2.555, 6.387, -2.71], [5.11, 1.278, -2.71], [5.11, 3.832, -2.71], [5.11, 6.387, -2.71], [3.832, 6.387, -1.807], [3.832, 1.278, -1.807], [3.832, 3.832, -1.807], [1.278, 6.387, -1.807], [1.278, 1.278, -1.807], [1.278, 3.832, -1.807], [3.832, 7.665, -0.903], [3.832, 2.555, -0.903], [3.832, 5.11, -0.903], [1.278, 7.665, -0.903], [1.278, 2.555, -0.903], [1.278, 5.11, -0.903], [0.0, 5.11, 0.0], [0.0, 0.0, 0.0], [0.0, 2.555, 0.0], [2.555, 5.11, 0.0], [2.555, 0.0, 0.0], [2.555, 2.555, 0.0], [0.0, 6.387, 0.903], [0.0, 1.278, 0.903], [0.0, 3.832, 0.903], [2.555, 6.387, 0.903], [2.555, 1.278, 0.903], [2.555, 3.832, 0.903], [1.278, 3.832, 1.807], [1.278, 6.387, 1.807], [1.278, 1.278, 1.807], [3.832, 3.832, 1.807], [3.832, 6.387, 1.807], [3.832, 1.278, 1.807], [1.278, 5.11, 2.71], [1.278, 7.665, 2.71], [1.278, 2.555, 2.71], [3.832, 5.11, 2.71], [3.832, 7.665, 2.71], [3.832, 2.555, 2.71], [2.555, 2.552, 3.611], [2.557, 5.113, 3.613], [2.555, 0.002, 3.609], [0.001, 2.557, 3.609], [-0.0, 5.113, 3.609], [0.001, -0.004, 3.611], [2.554, 1.276, 4.509], [5.112, 6.382, 4.514], [5.115, 1.277, 4.508], [2.558, 6.389, 4.515], [2.562, 3.835, 4.511], [5.113, 3.838, 4.509], [1.282, 1.276, 5.401], [1.278, 6.379, 5.412], [3.835, 1.276, 5.405], [1.282, 3.843, 5.408], [3.837, 6.378, 5.416], [3.839, 3.84, 5.419], [1.281, 2.569, 6.29], [1.278, 7.651, 6.298], [3.837, 0.007, 6.307], [3.839, 2.543, 6.307], [3.83, 5.111, 6.316], [1.265, 5.11, 6.333], [0.02, 7.647, 7.208], [0.03, 2.576, 7.203], [2.54, 2.565, 7.209], [2.544, 7.654, 7.212], [2.518, 5.107, 7.26], [0.009, 5.108, 7.272], [0.131, 1.279, 8.031], [2.588, 3.819, 8.088], [2.58, 6.397, 8.09], [2.508, 1.278, 8.097], [5.066, 3.823, 8.122], [5.062, 6.4, 8.126], [3.802, 3.657, 8.764], [3.795, 6.518, 8.762], [1.296, 1.273, 8.877], [3.974, 1.355, 9.599], [0.165, 6.623, 10.215], [0.162, 3.701, 10.232], [2.625, 6.869, 10.533], [2.615, 3.469, 10.548], [1.054, 1.335, 10.928], [3.993, 5.17, 11.84], [1.349, 5.172, 11.923], [3.38, 1.338, 12.008], [0.158, 3.056, 12.775], [0.15, 7.293, 12.745], [2.701, 6.954, 13.091], [2.708, 3.382, 13.092], [4.122, 5.161, 14.298], [4.094, 1.337, 14.353], [1.476, 5.156, 14.359], [1.569, 1.338, 14.174], [0.283, 7.107, 15.389], [0.276, 3.223, 15.48], [2.837, 7.076, 15.592], [2.829, 3.247, 15.594], [1.56, 5.142, 16.861], [1.536, 1.346, 16.8], [4.119, 5.132, 16.828], [4.089, 1.359, 16.865], [2.81, 7.08, 18.109], [2.84, 3.258, 18.166], [0.257, 7.076, 17.956], [0.299, 3.244, 18.147]]}, "structure_relaxed_in_r2scan": {"lattice_angstrom": [[5.11, 0.0, 0.0], [0.0, 7.665, 0.0], [-1.268, 0.995, 29.708]], "species": ["Cu", "Cu", "Cu", "Cu", "Cu", "Pd", "Pd", "Cu", "Cu", "Cu", "Cu", "B", "B", "B", "N", "N", "N", "N", "N", "N", "B", "B", "B", "B", "B", "B", "N", "N", "N", "N", "N", "N", "B", "B", "B", "B", "B", "B", "N", "N", "N", "N", "N", "N", "B", "B", "B", "B", "B", "B", "N", "N", "N", "N", "N", "N", "B", "B", "B", "B", "B", "B", "N", "N", "N", "N", "N", "N", "B", "B", "B", "B", "B", "B", "N", "N", "N", "N", "N", "N", "B", "B", "B", "B", "B", "B", "N", "N", "N", "N", "N", "N", "B", "B", "B", "B", "B", "B", "N", "N", "N", "N", "N", "N", "B", "B", "B", "B", "B", "B", "N", "N", "N", "N", "N", "N", "B", "B", "B", "Pd", "Cu", "Cu", "Pd", "Pd", "Cu", "Cu", "Cu", "Cu", "Pd", "Pd", "Cu", "Cu", "Cu", "Cu", "Cu", "Cu", "Cu", "Cu", "Pd", "Pd", "Cu", "Cu", "Cu", "Cu", "Cu", "Cu", "Pd", "Pd"], "cartesian_positions_angstrom": [[2.865, 0.347, -10.32], [0.257, 4.076, -10.403], [0.248, 0.38, -10.291], [2.778, 4.157, -10.281], [1.633, 6.185, -9.338], [4.317, 5.875, -9.075], [3.908, 2.309, -8.877], [1.363, 2.308, -8.896], [0.038, 0.104, -7.746], [2.643, 0.02, -7.728], [2.604, 4.993, -7.625], [5.261, 2.548, -7.17], [4.973, 5.167, -7.151], [2.406, 2.528, -7.128], [5.088, 3.862, -6.398], [-0.011, 6.324, -6.317], [2.529, 6.382, -6.295], [0.018, 1.39, -6.28], [2.564, 1.335, -6.287], [2.528, 3.722, -6.261], [1.274, 6.39, -5.45], [3.799, 6.4, -5.452], [3.844, 1.297, -5.429], [1.275, 1.266, -5.421], [1.27, 3.84, -5.397], [3.8, 3.813, -5.408], [3.822, 5.103, -4.526], [1.271, 5.109, -4.517], [3.837, 0.006, -4.529], [1.272, 7.667, -4.523], [3.842, 2.559, -4.497], [1.265, 2.56, -4.491], [2.553, -0.0, -3.622], [2.553, 2.56, -3.607], [2.551, 5.108, -3.613], [5.107, -0.001, -3.62], [5.106, 2.554, -3.598], [5.101, 5.108, -3.616], [2.555, 1.278, -2.71], [2.555, 3.832, -2.71], [2.555, 6.387, -2.71], [5.11, 1.278, -2.71], [5.11, 3.832, -2.71], [5.11, 6.387, -2.71], [3.832, 6.387, -1.807], [3.832, 1.278, -1.807], [3.832, 3.832, -1.807], [1.278, 6.387, -1.807], [1.278, 1.278, -1.807], [1.278, 3.832, -1.807], [3.832, 7.665, -0.903], [3.832, 2.555, -0.903], [3.832, 5.11, -0.903], [1.278, 7.665, -0.903], [1.278, 2.555, -0.903], [1.278, 5.11, -0.903], [0.0, 5.11, 0.0], [0.0, 0.0, 0.0], [0.0, 2.555, 0.0], [2.555, 5.11, 0.0], [2.555, 0.0, 0.0], [2.555, 2.555, 0.0], [0.0, 6.387, 0.903], [0.0, 1.278, 0.903], [0.0, 3.832, 0.903], [2.555, 6.387, 0.903], [2.555, 1.278, 0.903], [2.555, 3.832, 0.903], [1.278, 3.832, 1.807], [1.278, 6.387, 1.807], [1.278, 1.278, 1.807], [3.832, 3.832, 1.807], [3.832, 6.387, 1.807], [3.832, 1.278, 1.807], [1.278, 5.11, 2.71], [1.278, 7.665, 2.71], [1.278, 2.555, 2.71], [3.832, 5.11, 2.71], [3.832, 7.665, 2.71], [3.832, 2.555, 2.71], [2.554, 2.564, 3.613], [2.555, 5.108, 3.613], [2.554, -0.009, 3.614], [0.001, 2.556, 3.614], [-0.0, 5.108, 3.615], [0.0, -0.002, 3.613], [2.556, 1.278, 4.502], [5.107, 6.384, 4.519], [5.11, 1.276, 4.507], [2.555, 6.377, 4.518], [2.558, 3.839, 4.521], [5.104, 3.834, 4.52], [1.278, 1.277, 5.4], [1.278, 6.376, 5.423], [3.834, 1.279, 5.41], [1.276, 3.844, 5.42], [3.828, 6.379, 5.428], [3.83, 3.838, 5.432], [1.284, 2.565, 6.301], [1.279, 7.655, 6.304], [3.833, 0.012, 6.31], [3.84, 2.542, 6.318], [3.827, 5.11, 6.333], [1.27, 5.109, 6.345], [0.017, 7.653, 7.204], [0.029, 2.571, 7.208], [2.541, 2.565, 7.217], [2.54, 7.658, 7.216], [2.521, 5.11, 7.272], [0.006, 5.111, 7.269], [0.131, 1.278, 8.045], [2.581, 3.816, 8.11], [2.578, 6.405, 8.109], [2.512, 1.279, 8.118], [5.069, 3.822, 8.139], [5.065, 6.404, 8.137], [3.807, 3.654, 8.76], [3.802, 6.546, 8.758], [1.291, 1.277, 8.887], [3.98, 1.308, 9.614], [0.184, 6.552, 10.222], [0.175, 3.693, 10.244], [2.639, 6.821, 10.535], [2.633, 3.451, 10.538], [1.065, 1.306, 10.958], [3.984, 5.137, 11.856], [1.352, 5.139, 11.941], [3.392, 1.311, 12.011], [0.136, 3.058, 12.811], [0.129, 7.233, 12.768], [2.683, 6.942, 13.095], [2.69, 3.338, 13.092], [4.082, 5.136, 14.298], [4.06, 1.311, 14.356], [1.446, 5.129, 14.361], [1.531, 1.31, 14.17], [0.246, 7.094, 15.39], [0.238, 3.191, 15.485], [2.795, 7.055, 15.593], [2.788, 3.222, 15.593], [1.544, 5.126, 16.865], [1.511, 1.32, 16.799], [4.105, 5.112, 16.793], [4.055, 1.336, 16.867], [2.786, 7.08, 18.112], [2.826, 3.23, 18.152], [0.227, 7.061, 17.943], [0.284, 3.214, 18.128]]}}], "notes_on_the_results": {"notes": ["the search could add or remove atoms at the chemical potentials given, as if from a reservoir, and the interface energy includes what that gained; had the two crystals been their only source, with pure elements left over, the same cells would give 4.94 J/m², or less if those elements reacted in turn"]}, "run_times": ["structure search with the learned potential PET-MAD, 2 runs (114 to 148 atoms): 815 to 944 s each on 16 vCPUs (AMD EPYC).", "r²SCAN relaxation in our DFT code, 2 runs (114 to 148 atoms): 203 to 217 s each on 16 vCPUs (AMD EPYC).", "r²SCAN single point in our DFT code (114 atoms): 352 s on 16 vCPUs (AMD EPYC).", "r²SCAN single point in our DFT code (148 atoms): 133 s on 16 vCPUs (AMD EPYC)."]}